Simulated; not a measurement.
{"formula": "La2ScIr4Sb3", "space_group": "P-4m2", "property": "electric field gradients and quadrupole couplings", "method": {"name": "r²SCAN", "program": "dft", "known_error": "These runs use's own PAW data, which differ from the ground state's."}, "notes": ["The gradients are for atoms at rest. Vzz is the tensor's principal value of largest size. A coupling is the size of eQVzz/h, for the isotope's tabulated quadrupole moment Q (Stone, IAEA, INDC(NDS)-0833, 2021). A site's number counts its element's sites in the structure's order.", "Spin–orbit coupling is left out, which can move the gradients at and beside Ir and Sb. In our tests it moved some heavy elements' by next to nothing, and Bi's in Bi₂Se₃ by over half."], "caution": "Some of these results are doubtful; see the notes after them.", "values": {"sites": {"La": {"Vzz_1e21_V_per_m2": 5.44, "asymmetry": 0.0, "isotope": "139La", "quadrupole_coupling_size_MHz": 27.1, "highest_NQR_line_MHz": 5.8}, "Sc": {"Vzz_1e21_V_per_m2": 1.8, "asymmetry": 0.0, "isotope": "45Sc", "quadrupole_coupling_size_MHz": 9.58, "highest_NQR_line_MHz": 2.05}, "Ir1": {"Vzz_1e21_V_per_m2": -17.4, "asymmetry": 0.0, "Vzz_axis": "along c", "isotope": "191Ir", "quadrupole_coupling_size_MHz": 344, "highest_NQR_line_MHz": 172}, "Ir2": {"Vzz_1e21_V_per_m2": -10.9, "asymmetry": 0.0, "Vzz_axis": "along c", "isotope": "191Ir", "quadrupole_coupling_size_MHz": 214, "highest_NQR_line_MHz": 107}, "Ir3": {"Vzz_1e21_V_per_m2": 39.1, "asymmetry": 0.25, "Vzz_axis": "at right angles to c", "isotope": "191Ir", "quadrupole_coupling_size_MHz": 772, "highest_NQR_line_MHz": 390}, "Sb1": {"Vzz_1e21_V_per_m2": 7.59, "asymmetry": 0.0, "isotope": "121Sb", "quadrupole_coupling_size_MHz": 99.7, "highest_NQR_line_MHz": 29.9}, "Sb2": {"Vzz_1e21_V_per_m2": -7.48, "asymmetry": 0.54, "isotope": "121Sb", "quadrupole_coupling_size_MHz": 98.2, "highest_NQR_line_MHz": 28.0}}}, "structure": {"cell": {"a": 4.341, "c": 11.424}, "sites": [["La", "2g", 0, 0.5, 0.2564], ["Sc", "1a", 0, 0, 0], ["Ir", "1c", 0.5, 0.5, 0.5], ["Ir", "1d", 0, 0, 0.5], ["Ir", "2g", 0, 0.5, 0.86], ["Sb", "1b", 0.5, 0.5, 0], ["Sb", "2g", 0, 0.5, 0.6326]], "relaxed_in": "r²SCAN", "starting_structure": "a calculated one from the Alexandria database"}, "ground_state": {"method": "r²SCAN", "program": "dft", "energy_above_hull_meV_per_atom": 95, "magnetic_order": "none"}, "notes_on_the_results": {"notes": ["By Löwdin's projections in the DFT code, Ir1's d orbitals hold 8.19 electrons, and dxy + dx²−y² − (dxz + dyz)/2 − dz² is −0.17, with z along the axis of Vzz; Ir2's d orbitals hold 8.17 electrons, and dxy + dx²−y² − (dxz + dyz)/2 − dz² is −0.10, with z along the axis of Vzz; Ir3's d orbitals hold 8.26 electrons, and dxy + dx²−y² − (dxz + dyz)/2 − dz² is −0.02, with z along the axis of Vzz. These counts move charge from anions to cations, so they compare only between sites with like neighbours, and to about 0.03 electron. A positive imbalance makes Vzz more positive, but uneven p orbitals, which aren't counted, often outweigh it.", "The gradient at Ir1, Ir2 and Ir3 is less sure than the known error says.", "At La, Sc, Sb1 and Sb2, a coarser mesh of k-points may change the gradient by up to a quarter, or by 0.04 × 10²¹ V/m² where it is small."]}, "run_times": {"this_property": ["r²SCAN single point with electric field gradients (10 atoms, 1,960 k-points): 2.0 min on 4 vCPUs (Intel Xeon).", "r²SCAN single point with electric field gradients on a coarser k-mesh as a check (10 atoms, 864 k-points): 2.4 min on 4 vCPUs (Intel Xeon).", "r²SCAN single point (10 atoms, 384 k-points): 24 s on 4 vCPUs (AMD EPYC).", "Together these used 19 vCPU-minutes."]}}